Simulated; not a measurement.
{"material": "amorphous Ge₄₀Te₄₅Se₁₅", "nominal_atomic_percent": {"Ge": 40.0, "Se": 15.0, "Te": 45.0}, "how_its_cells_were_made": "A learned potential (a NEP) cooled 6 melts of about 100 atoms (starting temperature 1200 K) at 0.7 to 2.1 K/ps, under 0.3 GPa, and another, PET-MAD, annealed them. VASP, in r²SCAN+rVV10 without spin, then relaxed each glass's atoms and volume at 0 K. The melts were cooled under a load, which was chosen to bring six trial glasses near their measured densities. So fast a quench leaves more disorder than a real glass has, and the composition may really crystallise or unmix.", "cell": "Number 5 of 6. One cell's values scatter about the glass's.", "atoms_in_the_cell": {"Ge": 40, "Se": 15, "Te": 45}, "structure": {"method": "A learned potential's quench, last relaxed in r²SCAN+rVV10 by our DFT code.", "cubic_cell_side_angstrom": 14.725, "positions_angstrom": {"Ge": [[9.5, 2.13, 9.44], [5.36, 4.68, 4.45], [3.34, 7.25, 10.34], [9.85, 0.38, 1.1], [9.1, 11.53, 10.03], [2.4, 11.74, 13.65], [14.56, 5.08, 7.04], [12.39, 9.82, 13.79], [1.53, 8.54, 7.9], [6.84, 4.75, 6.76], [13.79, 12.57, 7.39], [7.21, 13.25, 14.3], [11.55, 2.8, 13.68], [4.03, 11.7, 0.78], [12.67, 9.2, 10.22], [9.06, 6.54, 3.52], [6.09, 9.37, 10.14], [4.49, 13.5, 5.01], [8.47, 13.58, 4.13], [0.38, 1.27, 13.81], [6.0, 2.6, 14.49], [2.21, 6.16, 3.87], [7.5, 7.98, 0.02], [12.25, 13.43, 3.19], [9.43, 12.42, 13.53], [6.34, 1.01, 6.84], [1.18, 12.7, 6.19], [2.98, 3.15, 12.89], [1.27, 13.67, 2.27], [0.47, 3.62, 10.66], [8.8, 4.25, 2.33], [10.64, 4.89, 6.72], [12.74, 3.8, 10.12], [11.36, 6.33, 0.46], [4.88, 6.33, 12.1], [6.98, 11.71, 7.15], [1.22, 11.39, 10.0], [14.41, 1.29, 5.14], [2.7, 8.38, 0.55], [10.41, 9.92, 2.0]], "Se": [[1.0, 7.39, 10.16], [9.02, 5.82, 0.05], [11.09, 13.22, 0.32], [9.34, 1.98, 14.18], [6.87, 11.5, 10.85], [1.48, 9.52, 13.55], [3.52, 9.89, 2.19], [7.63, 14.37, 1.7], [5.49, 2.92, 7.83], [5.79, 0.87, 4.54], [6.23, 11.15, 0.14], [3.88, 9.5, 10.95], [10.01, 13.25, 11.38], [10.83, 0.92, 3.13], [6.35, 4.17, 2.2]], "Te": [[14.49, 13.71, 9.57], [1.68, 3.8, 8.35], [8.66, 3.36, 5.25], [9.4, 7.23, 6.01], [6.54, 11.66, 4.51], [10.43, 11.62, 4.21], [5.32, 13.65, 8.0], [6.03, 9.19, 7.54], [5.76, 0.14, 12.99], [2.83, 3.7, 4.35], [7.66, 8.57, 2.64], [3.4, 2.69, 0.62], [13.63, 3.82, 4.95], [3.17, 12.76, 11.44], [1.97, 0.46, 6.12], [10.76, 4.37, 11.73], [3.89, 13.94, 2.1], [8.95, 4.72, 8.83], [12.83, 0.91, 12.49], [4.66, 6.66, 0.02], [13.28, 11.31, 11.87], [0.89, 6.9, 1.7], [0.59, 11.68, 3.85], [12.71, 7.3, 13.16], [9.7, 9.81, 13.58], [5.33, 3.72, 11.82], [9.0, 1.03, 6.83], [7.18, 7.25, 11.21], [12.54, 4.04, 1.02], [12.06, 1.98, 8.46], [4.53, 7.24, 4.08], [2.8, 11.22, 7.56], [12.43, 14.32, 5.83], [1.25, 5.08, 12.7], [1.72, 1.32, 11.35], [9.4, 12.69, 7.71], [0.41, 7.2, 5.59], [0.03, 1.2, 2.52], [10.0, 9.16, 9.68], [0.37, 13.23, 14.54], [13.14, 10.42, 1.43], [4.05, 6.87, 7.84], [12.74, 6.04, 8.67], [13.46, 10.0, 7.68], [11.5, 7.43, 2.87]]}}, "density": {"method": "The volume that VASP's r²SCAN+rVV10 gave after the learned potential's quench.", "known_error": "It was about 4% under the measured density in 32 chalcogenide glasses and films.", "g_per_cm3": 5.11}, "thermal_conductivity": {"method": "Calculated by the harmonic theory of Allen and Feldman, in r²SCAN+rVV10 without spin, by our plane-wave PAW DFT code. That relaxed the cell's atoms again at its volume, to 0.003 eV/Å, and found its force constants by perturbation theory, at 300 eV and Γ. They were interpolated to 4×4×4 wavevectors. The long-ranged forces of the Born charges are left out in this cell, where the filled and empty levels at that k-point, which may be a defect's, lie within 0.5 eV, and the levels there are smeared by 0.05 eV. A mode's diffusivity sums its couplings to the others by the heat flux, and we gave that sum's delta function a Gaussian's standard deviation of 0.33 meV, which is four spacings of the lower half of the modes. The modes have Bose–Einstein statistics, and the structure is frozen at every temperature. Anharmonicity, the long free paths of sound waves, any electrons' heat and a film's interfaces are left out.", "known_error": "It usually reads low, and it failed its check on changes. For about 35 chalcogenide glasses and films at room temperature, it gave a median of about 0.75 of the measured value, and 0.6 to 1.15 for eight in ten. Most bulk selenides read about 0.7, as did Ge₂Sb₂Te₅, the best-measured film, while one laboratory's films and two Te-rich glasses mostly read high. It followed the changes among bulk Ge–Ga–Se glasses, but among like tellurides it did worse than assuming none. Other temperatures are unchecked, and many such glasses soften or crystallise below 600 K.", "at_300_k_w_per_m_k": 0.144, "along_x_y_and_z_at_300_k_w_per_m_k": [0.137, 0.141, 0.155], "by_temperature_w_per_m_k": {"100 K": 0.135, "150 K": 0.14, "200 K": 0.143, "250 K": 0.144, "300 K": 0.144, "400 K": 0.145, "500 K": 0.145, "600 K": 0.146}}, "notes_on_the_results": {"remarks": ["1 of the 6 melts showed Bragg peaks at first, and ended amorphous only when cooled again, faster."]}, "run_times": ["r²SCAN+rVV10 relaxation, perturbation theory and Allen–Feldman sums in our DFT code (100 atoms): 1,070 s on 16 vCPUs (AMD EPYC)."]}